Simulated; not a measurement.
{"formula": "C3H3NO2S2", "space_group": "P2_1/c", "property": "orbital make-up of the electronic states", "method": {"name": "r²SCAN+rVV10, with Löwdin's projections of the states", "program": "our DFT code", "known_error": "In our tests on 61 crystals, our DFT code and VASP agreed within 0.05 eV on a centre and 1 point on a share nine times in ten, but another choice of orbitals often changes a share by 10 to 60% of itself, and typically moves a centre by 0.1 eV, or by 0.3 for an early metal's d and 0.7 for a metal's p."}, "notes": ["Our DFT code projects the states on free atoms' orbitals, made orthogonal by Löwdin's method, and our own script averages over energy, so counts and shares are approximate.", "A shell's centre is the mean energy of the middle 80% of its filled states, over all its element's atoms, and its marks are the means around their 10% and 90% points. Its count includes its share of the bonds, so a formally empty shell has one too.", "Energies are from the valence-band top, and states are counted down to −12 eV. A shell may have gaps between its marks, so its centre is a mean and needn't be a level. Weight in a distant band can pull a mark far out, and the centre too.", "The shares of the highest filled and the lowest empty state are means over any states that are degenerate with them. Those within 0.3 eV can differ, since a flatter band nearby can outweigh that state.", "The rest of the states lies in shells that aren't named, such as most elements' outer s, or in no orbital, as between the atoms.", "The remaining notes are on the crystal's structure and ground state.", "In a crystal of molecules, the gap in r²SCAN+rVV10 was typically 35 to 45% narrower than by G₀W₀ in our tests."], "caution": "Some of these results are doubtful; see the notes after them.", "structure": {"cell": {"a": 3.782, "b": 17.906, "c": 7.887, "beta": 104.71}, "sites": [["C", "4e", -0.0062, 0.1099, 0.3519], ["C", "4e", 0.069, 0.5749, 0.3068], ["C", "4e", 0.118, 0.1703, 0.624], ["H", "4e", 0.0435, 0.6647, 0.7805], ["H", "4e", 0.0398, 0.021, 0.1704], ["H", "4e", 0.3505, 0.2072, 0.6725], ["O", "4e", 0.3292, 0.5798, 0.599], ["O", "4e", 0.4192, 0.6729, 0.4354], ["N", "4e", 0.2802, 0.6106, 0.4526], ["S", "4e", 0.1494, 0.6959, 0.0959], ["S", "4e", 0.2455, 0.0798, 0.5544]], "relaxed_in": "r²SCAN+rVV10", "starting_structure": "a measured one from the Crystallography Open Database"}, "values": {"filled_shells": {"C 2p": {"electrons_per_atom": 2.7, "centre_eV": -5.18, "lower_mark_eV": -9.0, "upper_mark_eV": -1.4}, "H 1s": {"electrons_per_atom": 0.6, "centre_eV": -6.36, "lower_mark_eV": -10.2, "upper_mark_eV": -3.2}, "O 2p": {"electrons_per_atom": 4.4, "centre_eV": -3.41, "lower_mark_eV": -8.3, "upper_mark_eV": -1.1}, "N 2p": {"electrons_per_atom": 1.9, "centre_eV": -7.77, "lower_mark_eV": -8.7, "upper_mark_eV": -6.0}, "S 3p": {"electrons_per_atom": 3.7, "centre_eV": -3.15, "lower_mark_eV": -6.7, "upper_mark_eV": -0.6}}, "shares_within_0.3_eV_of_the_valence_band_top_percent": {"S 3p": 40, "C 2p": 33, "O 2p": 20, "H 1s": 4, "N 2p": 3, "the rest": 1}, "shares_within_0.3_eV_of_the_conduction_band_bottom_percent": {"O 2p": 32, "N 2p": 22, "C 2p": 22, "S 3p": 18, "H 1s": 1, "the rest": 4}, "shares_of_the_highest_filled_state_percent": {"S 3p": 40, "C 2p": 33, "O 2p": 20, "H 1s": 4, "N 2p": 3, "the rest": 1}, "shares_of_the_lowest_empty_state_percent": {"O 2p": 37, "N 2p": 24, "C 2p": 18, "S 3p": 15, "H 1s": 1, "the rest": 5}}, "ground_state": {"method": "r²SCAN+rVV10", "program": "our DFT code", "energy_above_hull_meV_per_atom": 550, "magnetic_order": "none"}, "notes_on_the_results": {"notes": ["What a shell has below the lowest energy that is counted, as in the 2s bands of N, O and F, is left out, so its count can be short. That limit may run through a band here, so the marks and centres of H 1s may depend on it.", "The remaining notes are on the crystal's structure and ground state.", "Its volume ends 7% smaller than in the measured structure from which it began. The calculation leaves out thermal and zero-point expansion."]}, "run_times": {"this_property": ["Our DFT code, r²SCAN+rVV10 single point with density of states (44 atoms, 84 k-points, 480-point k-mesh for the density of states): 98 s on 16 vCPUs (AMD EPYC)."]}}